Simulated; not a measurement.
{"material": "amorphous SiO₂/largely crystalline HfO₂ with an oxide layer of 50% Mg and 50% Sr, at 10.9×10¹⁴ cations/cm²", "family": "thinner and thicker dipole layers between amorphous silica and largely crystalline hafnia", "design": {"dopant": "Mg", "codopant": "Sr", "share": 50, "cations": 12}, "added_cations_1e14_per_cm2": {"Mg": 5.44, "Sr": 5.44}, "method": "Learned potentials made this structure. NEP89 quenched the two films, and PET-MAD relaxed them, and then, with every mass set to 25 u, melted the middle of the stack at 5000 K, held it at 3200 K for 4.5 ps, cooled it to 1400 K in 9 ps and then to 100 K, and relaxed it. r²SCAN at 500 eV (PAW, Γ point, dipole correction) then relaxed it for up to 12 steps, towards 0.12 eV/Å. Atoms tagged 0 stayed where the potentials put them, and those tagged 2 moved as one body. The undoped stacks' and crystalline oxides' values were calculated beforehand in the DFT code, with the same PAW files. A threshold shift is the vacuum step of a blank, which is the same stack with a layer of HfO₂, less this stack's. The blank's layer has as many cations as this one. What HSE06 adds to the blank is taken from a blank with eight. No cell was tested for whether bonds still join the silica to the hafnia.", "check_against_measurements": "At this dose the method failed its check. With La, Al and Y, mean shifts from the blank were 0.37 V off, where predicting no shift gives 0.29, though the three came out in the measured order. From the stack with no layer, which wasn't the check's zero, they were 0.20 V off. The measured values were interpolated or scaled from other doses, and the other elements and quantities are unchecked at this one. Measured with Mg alone, in other stacks: −0.2 V (Ritzenthaler et al., ICICDT 2015) and −0.5 V (Sato et al., VLSI Symposium 2008), both at unknown doses. Measured with Sr alone, in other stacks: the most negative of five caps of unknown dose (Kirsch et al., Applied Physics Letters, 2008), whose shifts were 0.25 to 0.6 V in size (Sivasubramani et al., VLSI Symposium 2007).", "limits": "There is no silicon channel, gate metal or fixed charge, and the layer was put at the interface by hand. The potentials have no explicit long-range electrostatics. PET-MAD's energies favour large dipoles more than r²SCAN's do, so it probably exaggerates differences between layers. The slab's free faces can set its gap. The melt's height is fixed by an assumed volume for each oxide, which the added thickness mostly repeats.", "note": "This is one small glass. Its step scatters from glass to glass by 0.6 to 1.2 V, depending on the layer, so only the mean of many is a prediction. A state's shares are as the DFT code divides it among the atoms, and another division would give other shares.", "zero_of_the_shifts": "The blank only adds HfO₂ to HfO₂, which should shift nothing, yet its vacuum step lies 0.41 ± 0.05 V from that of the stack with no layer, for an unknown cause. So the zero of these shifts is unsure by about that much, and those from the blank were mostly more negative than the measured ones.", "threshold_shift_of_all_cells_V": {"mean": -1.234, "standard_error": 0.091, "cells": 128, "mean_from_the_stack_with_no_layer": -0.824}, "r2SCAN": {"vacuum_step_hafnia_less_silica_eV": -0.8, "slab_gap_eV": 4.052, "highest_filled_state_shares": {"O": 0.93, "Si": 0.0, "Hf": 0.03, "Mg": 0.01, "Sr": 0.03}, "lowest_empty_state_shares": {"O": 0.52, "Si": 0.01, "Hf": 0.43, "Mg": 0.01, "Sr": 0.03}, "threshold_shift_V": 0.1, "largest_force_left_eV_per_angstrom": 0.115, "dopants": {"Mg": {"effective_coordination_number": 4.28, "oxygen_bond_angstrom": 2.022, "share_of_its_oxygens_on_Si": 0.42, "share_of_its_oxygens_on_Hf": 0.67}, "Sr": {"effective_coordination_number": 4.77, "oxygen_bond_angstrom": 2.524, "share_of_its_oxygens_on_Si": 0.6, "share_of_its_oxygens_on_Hf": 0.52}}, "Si_O_Si_bridges": 40, "oxygens_on_one_Si": 16, "O_O_bonds": 0}, "structure_from_the_learned_potentials": {"cell_angstrom": [10.5, 10.5, 30.0], "elements": "O O O O O O Si Si O Si Si O Si Si O O O Si O O O O O Si O Si O O O O O O Si O O Si Si Si O Si O O O O Si O O O Si O O Si Si Si O Si O O O Si O Si O O O Si O O O Si O O O Hf O Hf O O Hf O O O O O Hf Hf O O O O O O Hf O Hf O O O O Hf O O O O O O Hf Hf Hf Hf O O Hf O O O Hf Hf O O O Hf O O O Hf Hf Hf O Hf O O O Hf Hf O O Hf O O O O O Hf O O O O O Mg O Sr O O Mg O Sr O Sr Mg Mg O Sr O Mg Sr Mg Sr", "tags": "010010110101110000001111100001100101110110010101000011100010001111111111211221122212122212112112111122211112121122222122212122222121121112112111111111111111111111111111", "positions_angstrom": [[6.141, 8.973, 7.593], [7.009, 4.278, 13.217], [9.391, 1.949, 9.353], [10.166, 5.298, 6.547], [1.393, 7.959, 12.975], [6.963, 2.756, 8.706], [8.357, 3.192, 9.446], [9.21, 10.125, 12.734], [1.742, 6.793, 5.775], [4.444, 9.749, 10.882], [8.683, 5.002, 7.153], [9.11, 0.565, 11.413], [3.744, 0.516, 14.496], [3.417, 4.835, 16.026], [5.403, 3.307, 6.748], [3.148, 7.397, 7.952], [1.824, 9.548, 8.276], [3.17, 6.574, 6.547], [3.683, 3.306, 8.726], [4.172, 9.455, 9.342], [5.956, 9.743, 11.496], [9.22, 1.002, 16.387], [8.063, 2.257, 18.593], [2.592, 3.827, 9.897], [3.394, 5.125, 10.564], [0.199, 6.823, 6.297], [8.494, 9.266, 6.869], [4.538, 7.1, 5.819], [6.724, 8.22, 5.298], [1.157, 4.382, 9.558], [9.415, 8.577, 12.18], [7.877, 6.436, 6.932], [0.592, 8.653, 8.863], [3.095, 1.699, 13.514], [10.077, 9.801, 9.347], [9.067, 0.421, 9.798], [2.215, 9.311, 12.706], [6.32, 0.278, 12.741], [7.638, 0.006, 9.107], [6.727, 3.378, 11.922], [10.16, 6.068, 12.262], [3.407, 5.007, 6.799], [8.854, 4.558, 8.727], [10.222, 10.426, 13.91], [5.357, 8.448, 6.236], [3.623, 0.783, 16.069], [4.016, 9.436, 6.578], [4.975, 5.056, 15.488], [8.147, 7.855, 6.087], [7.968, 3.675, 6.468], [6.979, 1.038, 6.76], [7.304, 10.127, 7.581], [2.761, 1.416, 11.924], [5.009, 5.331, 10.277], [7.173, 6.87, 16.151], [4.506, 4.257, 7.714], [0.11, 7.644, 7.699], [5.345, 5.358, 8.628], [3.517, 8.783, 11.842], [3.329, 9.028, 8.027], [9.567, 7.525, 5.319], [6.842, 2.643, 7.096], [8.149, 3.503, 11.044], [4.975, 8.05, 16.242], [1.685, 0.158, 11.95], [6.428, 8.178, 15.48], [5.595, 3.935, 10.932], [7.699, 10.224, 13.342], [5.493, 6.567, 11.134], [10.324, 7.488, 13.068], [9.689, 7.522, 14.529], [6.15, 7.885, 13.929], [10.384, 3.573, 24.7], [5.6, 6.257, 17.311], [6.875, 5.16, 21.006], [10.383, 10.263, 23.175], [5.133, 9.145, 22.888], [6.875, 2.412, 20.788], [5.399, 6.566, 20.628], [5.132, 6.423, 22.688], [5.134, 3.893, 22.878], [6.881, 3.574, 24.698], [4.818, 2.711, 19.124], [8.633, 9.148, 22.882], [5.288, 1.123, 20.417], [6.883, 5.012, 23.168], [10.385, 6.379, 24.64], [10.381, 1.13, 24.652], [6.818, 4.562, 17.372], [1.632, 9.143, 22.883], [10.3, 7.747, 20.73], [3.402, 5.594, 20.875], [1.632, 7.671, 24.272], [5.701, 0.21, 18.567], [3.327, 4.347, 18.963], [8.634, 3.898, 22.886], [10.49, 8.754, 17.099], [3.519, 5.852, 17.364], [6.842, 10.388, 21.016], [7.478, 0.612, 17.221], [5.14, 1.172, 22.691], [8.633, 6.426, 22.686], [3.38, 8.819, 24.702], [2.075, 2.939, 19.733], [5.388, 7.703, 18.914], [1.257, 0.26, 18.732], [6.908, 3.857, 19.297], [1.633, 2.424, 24.277], [8.679, 6.549, 20.529], [5.132, 7.672, 24.275], [5.235, 5.182, 19.14], [3.28, 3.446, 16.952], [10.385, 5.01, 23.169], [3.383, 6.376, 24.644], [1.637, 6.42, 22.686], [10.381, 8.82, 24.699], [3.383, 10.257, 23.174], [10.396, 9.058, 19.028], [6.882, 6.38, 24.643], [6.883, 8.821, 24.701], [8.634, 1.178, 22.691], [1.493, 1.126, 20.497], [1.635, 3.891, 22.882], [8.639, 7.644, 18.84], [3.384, 3.571, 24.699], [3.384, 5.009, 23.169], [8.632, 7.676, 24.27], [5.134, 2.426, 24.273], [3.385, 1.129, 24.643], [8.539, 1.159, 20.469], [1.629, 1.171, 22.694], [8.744, 4.873, 19.233], [8.776, 4.184, 15.347], [6.883, 10.263, 23.176], [0.094, 3.93, 19.4], [10.346, 10.412, 21.001], [1.892, 8.191, 19.411], [8.633, 2.425, 24.277], [7.008, 7.676, 20.961], [10.448, 5.251, 21.087], [6.887, 1.131, 24.651], [3.416, 0.343, 20.879], [2.419, 5.187, 14.86], [1.515, 6.67, 20.582], [5.235, 0.242, 13.941], [2.82, 9.693, 14.176], [10.197, 2.352, 20.545], [8.55, 10.25, 18.959], [7.359, 9.44, 16.005], [4.751, 2.031, 17.175], [1.501, 5.384, 19.006], [9.666, 3.869, 13.316], [0.97, 7.776, 10.123], [2.329, 2.717, 11.112], [7.03, 8.947, 19.462], [4.047, 0.799, 11.18], [9.453, 6.308, 16.711], [6.508, 2.085, 16.289], [1.145, 1.494, 16.645], [0.669, 5.98, 10.447], [9.515, 9.49, 15.55], [0.084, 3.431, 17.522], [3.544, 9.146, 17.925], [6.496, 1.813, 12.256], [6.785, 4.085, 15.329], [7.457, 6.95, 12.282], [8.842, 2.994, 16.831], [4.021, 6.651, 13.469]]}, "structure_after_r2SCAN": {"cell_angstrom": [10.5, 10.5, 30.0], "elements": "O O O O O O Si Si O Si Si O Si Si O O O Si O O O O O Si O Si O O O O O O Si O O Si Si Si O Si O O O O Si O O O Si O O Si Si Si O Si O O O Si O Si O O O Si O O O Si O O O Hf O Hf O O Hf O O O O O Hf Hf O O O O O O Hf O Hf O O O O Hf O O O O O O Hf Hf Hf Hf O O Hf O O O Hf Hf O O O Hf O O O Hf Hf Hf O Hf O O O Hf Hf O O Hf O O O O O Hf O O O O O Mg O Sr O O Mg O Sr O Sr Mg Mg O Sr O Mg Sr Mg Sr", "tags": "010010110101110000001111100001100101110110010101000011100010001111111111211221122212122212112112111122211112121122222122212122222121121112112111111111111111111111111111", "positions_angstrom": [[6.141, 8.973, 7.593], [6.983, 4.323, 13.122], [9.391, 1.949, 9.353], [10.166, 5.298, 6.547], [1.365, 7.933, 12.86], [6.963, 2.756, 8.706], [8.359, 3.186, 9.434], [9.21, 10.072, 12.673], [1.742, 6.793, 5.775], [4.451, 9.773, 10.868], [8.683, 5.002, 7.153], [9.114, 0.567, 11.395], [3.727, 0.451, 14.413], [3.39, 4.724, 15.795], [5.403, 3.307, 6.748], [3.148, 7.397, 7.952], [1.824, 9.548, 8.276], [3.17, 6.574, 6.547], [3.683, 3.306, 8.726], [4.172, 9.455, 9.342], [5.973, 9.777, 11.438], [9.23, 0.875, 16.176], [8.078, 2.145, 18.358], [2.57, 3.814, 9.866], [3.345, 5.132, 10.526], [0.199, 6.823, 6.297], [8.494, 9.266, 6.869], [4.538, 7.1, 5.819], [6.724, 8.22, 5.298], [1.149, 4.362, 9.464], [9.363, 8.54, 12.062], [7.877, 6.436, 6.932], [0.592, 8.653, 8.863], [3.083, 1.672, 13.474], [10.077, 9.801, 9.347], [9.07, 0.421, 9.791], [2.168, 9.303, 12.625], [6.337, 0.271, 12.706], [7.638, 0.006, 9.107], [6.687, 3.376, 11.877], [10.16, 6.038, 12.112], [3.407, 5.007, 6.799], [8.854, 4.558, 8.727], [10.292, 10.285, 13.805], [5.357, 8.448, 6.236], [3.632, 0.672, 15.988], [4.016, 9.436, 6.578], [4.946, 4.964, 15.26], [8.147, 7.855, 6.087], [7.968, 3.675, 6.468], [6.979, 1.038, 6.76], [7.304, 10.127, 7.581], [2.749, 1.419, 11.876], [4.964, 5.327, 10.266], [7.156, 6.741, 15.922], [4.506, 4.257, 7.714], [0.11, 7.644, 7.699], [5.345, 5.358, 8.628], [3.51, 8.81, 11.803], [3.329, 9.028, 8.027], [9.567, 7.525, 5.319], [6.842, 2.643, 7.096], [8.116, 3.499, 11.011], [4.959, 7.928, 15.985], [1.671, 0.166, 11.866], [6.443, 8.078, 15.286], [5.546, 3.918, 10.889], [7.727, 10.259, 13.318], [5.431, 6.567, 11.112], [10.304, 7.452, 12.928], [9.649, 7.437, 14.375], [6.2, 7.882, 13.721], [10.402, 3.428, 24.437], [5.57, 6.142, 17.073], [6.881, 5.035, 20.744], [10.4, 10.118, 22.911], [5.151, 9.0, 22.624], [6.9, 2.287, 20.55], [5.406, 6.452, 20.373], [5.15, 6.278, 22.425], [5.151, 3.748, 22.615], [6.898, 3.429, 24.434], [4.828, 2.604, 18.915], [8.65, 9.004, 22.618], [5.312, 1.001, 20.181], [6.9, 4.867, 22.905], [10.403, 6.234, 24.376], [10.398, 0.985, 24.388], [6.811, 4.46, 17.144], [1.649, 8.998, 22.62], [10.308, 7.602, 20.477], [3.408, 5.439, 20.624], [1.65, 7.526, 24.008], [5.736, 0.112, 18.331], [3.324, 4.235, 18.727], [8.651, 3.753, 22.622], [10.556, 8.605, 16.904], [3.487, 5.746, 17.128], [6.864, 10.254, 20.756], [7.476, 0.519, 17.009], [5.158, 1.027, 22.427], [8.65, 6.281, 22.422], [3.397, 8.674, 24.438], [2.084, 2.802, 19.469], [5.384, 7.596, 18.664], [1.286, 0.128, 18.49], [6.905, 3.737, 19.058], [1.65, 2.279, 24.013], [8.684, 6.409, 20.271], [5.15, 7.528, 24.011], [5.233, 5.073, 18.891], [3.293, 3.336, 16.716], [10.402, 4.865, 22.905], [3.401, 6.232, 24.38], [1.655, 6.276, 22.422], [10.399, 8.676, 24.435], [3.4, 10.113, 22.91], [10.422, 8.928, 18.822], [6.9, 6.235, 24.379], [6.901, 8.677, 24.437], [8.651, 1.033, 22.427], [1.519, 0.999, 20.246], [1.652, 3.746, 22.618], [8.646, 7.515, 18.599], [3.402, 3.426, 24.435], [3.401, 4.864, 22.905], [8.65, 7.531, 24.007], [5.152, 2.281, 24.009], [3.403, 0.984, 24.38], [8.562, 1.032, 20.223], [1.646, 1.026, 22.43], [8.758, 4.743, 18.967], [8.8, 4.091, 15.15], [6.901, 10.119, 22.912], [0.104, 3.793, 19.149], [10.373, 10.274, 20.739], [1.931, 8.072, 19.217], [8.651, 2.28, 24.014], [7.018, 7.543, 20.709], [10.46, 5.108, 20.83], [6.905, 0.986, 24.387], [3.439, 0.209, 20.626], [2.382, 5.077, 14.637], [1.526, 6.529, 20.338], [5.212, 0.177, 13.86], [2.763, 9.663, 14.101], [10.22, 2.215, 20.296], [8.587, 10.133, 18.715], [7.363, 9.308, 15.868], [4.781, 1.944, 16.984], [1.496, 5.26, 18.755], [9.73, 3.836, 13.154], [0.983, 7.765, 10.104], [2.302, 2.736, 11.1], [7.049, 8.818, 19.207], [4.038, 0.827, 11.121], [9.464, 6.173, 16.523], [6.524, 1.996, 16.062], [1.16, 1.359, 16.422], [0.712, 5.957, 10.388], [9.53, 9.367, 15.43], [0.116, 3.301, 17.274], [3.53, 9.05, 17.703], [6.476, 1.822, 12.245], [6.801, 4.016, 15.153], [7.481, 6.822, 12.156], [8.872, 2.865, 16.595], [4.028, 6.677, 13.394]]}, "run_times": ["melt and quench of 2 cells with the learned potential PET-MAD, 64 runs (168 atoms): 3,238 to 5,884 s each on 4 vCPUs (AMD EPYC, Intel Xeon).", "r²SCAN relaxation, 128 runs (168 atoms): 125 to 979 s each on 16 vCPUs (AMD EPYC, Intel Xeon).", "HSE06 single point, 4 runs (168 atoms): 448 to 914 s each on 16 vCPUs (AMD EPYC, Intel Xeon)."]}